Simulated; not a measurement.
{"formula": "VRuP", "space_group": "Pnma", "property": "plasma frequency and Fermi velocity", "method": {"name": "r²SCAN", "program": "The DFT code and BoltzTraP2 26.3.1", "known_error": "In our tests on 28 metals, its plasma frequencies missed the measured ones by 13% in the median and were mostly too high, most of all in the magnets Fe and FeSn, at 1.7 and 2.6 times the measured."}, "notes": ["BoltzTraP2 interpolated the bands from 350 irreducible k-points. The sums over the Fermi surface are at 300 K, without spin–orbit coupling. The plasma frequency is Drude's, unscreened. All electrons are taken to have one mean free path λ, which isn't calculated. Correlations that make electrons heavier are left out.", "These are the figures of the magnetic order that is given, and can change much with that order.", "The remaining notes are on the crystal's structure and ground state.", "r²SCAN can give a metal moments that are too large, or that the real one lacks, and can choose the wrong order.", "r²SCAN's large moments on V made several metals' volumes over 5% too large in our tests."], "caution": "Some of these results are doubtful; see the notes after them.", "structure": {"cell": {"a": 6.041, "b": 3.812, "c": 6.903}, "sites": [["V", "4c", 0.0249, 0.25, 0.1741], ["Ru", "4c", 0.1539, 0.25, 0.5588], ["P", "4c", 0.2698, 0.25, 0.8759]], "relaxed_in": "r²SCAN", "starting_structure": "a calculated one, made by putting other elements into a structure from the Materials Project or the Crystallography Open Database and relaxing it with the learned potential PET-OMat"}, "values": {"plasma_frequency_eV": 1.3, "rms_fermi_velocity_1e5_m_per_s": 1.82, "resistivity_times_mean_free_path_1e-16_ohm_m2": 56.9, "lowest_plasma_frequency_eV": 1.21, "highest_plasma_frequency_eV": 1.37, "resistivity_times_mean_free_path_along_best_axis_1e-16_ohm_m2": 51.4, "resistivity_times_mean_free_path_along_worst_axis_1e-16_ohm_m2": 65.7}, "ground_state": {"method": "r²SCAN", "program": "dft", "energy_above_hull_meV_per_atom": 0, "magnetic_order": "antiferromagnetic"}, "notes_on_the_results": {"notes": ["The plasma frequency is 1.37 eV along c, 1.32 along b and 1.21 along a, with a root mean square of 1.30. On their own k-mesh, these sums have 0.26 states per eV and atom at the Fermi level.", "The resistivity times λ is 51.4 × 10⁻¹⁶ Ω m² along c, 55.3 along b and 65.7 along a, with a harmonic mean of 56.9.", "In this method it has few carriers, whose number rests on a slight overlap of the bands, so these figures are only rough."]}, "run_times": {"this_property": ["r²SCAN single point with band energies, 3 runs (12 atoms, 540 k-points, spin-polarised): from 24 s (bands at 130 k-points) to 41 s (bands at 320 k-points) on 16 vCPUs (AMD EPYC), summing to 98 s.", "BoltzTraP2, band interpolation and Boltzmann transport, 2 runs (12 atoms): 5 s (12 bands, 130 irreducible k-points) and 6 s (14 bands, 350 irreducible k-points) on 4 vCPUs (AMD EPYC).", "Together these used 27 vCPU-minutes."]}}